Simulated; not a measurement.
{"material": "antimonene on MoS₂", "family": "stacked monolayers of unlike semiconductors", "design": {"first": "MoS2", "second": "antimonene"}, "what": "The band offsets of one monolayer on another. The barrier for an electron is the second sheet's conduction edge less the first's, and for a hole the first's valence edge less the second's. Where a sheet's two faces are of different elements, the one named last faces the other sheet. A polar sheet's free structure may be given either way up. No sheet's stability was tested. Structures are Cartesian, in Å.", "method": "Each free sheet is relaxed in r²SCAN+rVV10 within its structure type, after a rough relaxation in PBEsol. Its band edges against the vacuum are HSE06's, with r²SCAN's shift by spin–orbit coupling. A slightly strained common cell, relaxed in r²SCAN+rVV10, adds the dipole that joining makes. It stands for a twisted or incommensurate stack, on which the spacing and binding depend. The sheets' mixing of states and screening of each other are left out, as are excitons, and an alloy is one ordered cell. All is in VASP, without spin polarisation.", "check_against_measurements": {"summary": "No barrier for electrons was scored against a measurement in this family. Five between dichalcogenides of Mo, W or Pt were missed by 0.07 eV on average (Baranowski 2017, Li 2021, Catanzaro 2023, Zhao 2024, Zhang 2025). The one that was found for another sheet, from MoS₂ into BN, is converted from two measurements for holes that disagree (Xing 2020, Huberich 2026), and the calculation is 1.3 eV under their mean. The barrier for holes failed its check, mostly through doubtful measurements that it missed by up to 2.8 eV, as from WSe₂ into SnS₂ (Zribi 2019). It was 0.4 to 0.5 eV too small into BN from three dichalcogenides (Ulstrup 2019, Sushko 2020, Magorrian 2022), and 0.4 too large from MoSe₂ into PbI₂ (Xiao 2020). From WS₂ into GaS it is 0.97 eV, against 0.58 for stoichiometric GaS and 0.92 for a sulphur-poor film (Lu 2021). The least change below is a guess from those misses. No binding energy was checked.", "properties": {"barrier for electrons": {"bar": "unchecked", "least_change_taken_as_resolved": "0.6 eV"}}, "failed": {"barrier for holes": "an error in a change of 1.12 eV, against a bar of 0.35 and 1.07 for predicting no change, mostly through three doubtful measurements among nine"}}, "first": {"name": "MoS2", "formula": "MoS2", "structure_type": "trigonal prisms, like MoS₂", "edges_against_the_facing_vacuum_eV": {"r2SCAN": {"valence": -6.111, "conduction": -4.344}, "HSE06": {"valence": -6.361, "conduction": -4.207}, "HSE06_with_spin_orbit_shift": {"valence": -6.286, "conduction": -4.212}}, "edges_in_this_cell's_zone": ["K", "K"], "gap_eV": 2.074, "least_direct_gap_eV": 2.074, "vacuum_rise_from_far_to_facing_side_eV": 0.0, "before_relaxing": {"symbols": ["S", "Mo", "S"], "cell": [[3.1571, 0.0, 0.0], [-1.57855, 2.734129, 0.0], [0.0, 0.0, 17.153204]], "positions": [[-0.0, 1.822753, 7.0], [0.0, 0.0, 8.576602], [-0.0, 1.822753, 10.153204]]}, "relaxed": {"symbols": ["S", "Mo", "S"], "cell": [[3.174149, 0.0, 0.0], [-1.587075, 2.748894, 0.0], [0.0, 0.0, 17.111484]], "positions": [[-0.0, 1.832596, 7.0], [-0.0, 0.0, 8.555742], [-0.0, 1.832596, 10.111484]]}}, "second": {"name": "antimonene", "formula": "Sb", "structure_type": "a buckled honeycomb", "edges_against_the_facing_vacuum_eV": {"r2SCAN": {"valence": -5.048, "conduction": -3.543}, "HSE06": {"valence": -5.178, "conduction": -3.441}, "HSE06_with_spin_orbit_shift": {"valence": -4.907, "conduction": -3.442}}, "edges_in_this_cell's_zone": ["Γ", "0.59 Å⁻¹ from Γ"], "gap_eV": 1.466, "least_direct_gap_eV": 1.919, "vacuum_rise_from_far_to_facing_side_eV": -0.0, "before_relaxing": {"symbols": ["Sb", "Sb"], "cell": [[4.292, 0.0, 0.0], [-2.146, 3.716981, 0.0], [0.0, 0.0, 15.506512]], "positions": [[0.0, 0.0, 7.0], [0.0, 2.477987, 8.506512]]}, "relaxed": {"symbols": ["Sb", "Sb"], "cell": [[4.071427, 0.0, 0.0], [-2.035714, 3.525959, 0.0], [0.0, 0.0, 15.631252]], "positions": [[0.0, 0.0, 7.0], [0.0, 2.35064, 8.631252]]}}, "alignment": "type II, with electrons in MoS₂ and holes in antimonene, 0.78 eV apart", "barriers_from_first_into_second_eV": {"electron": 0.691, "hole": -1.299}, "stack": {"principal_strains": [[-0.0151, -0.0151], [0.0158, 0.0158]], "spacing_A": 3.583, "rigid_binding_meV_per_A2": 13.91, "rise_of_second_sheet_by_the_dipole_eV": -0.08, "before_relaxing": {"symbols": ["S", "Mo", "S", "S", "Mo", "S", "S", "Mo", "S", "S", "Mo", "S", "S", "Mo", "S", "S", "Mo", "S", "S", "Mo", "S", "Sb", "Sb", "Sb", "Sb", "Sb", "Sb", "Sb", "Sb"], "cell": [[8.271416, 0.0, 0.0], [-4.135707, 7.163256, 0.0], [0.0, 0.0, 22.666736]], "positions": [[3.544893, 0.682215, 7.0], [5.317339, 1.023322, 8.555742], [3.544893, 0.682215, 10.111484], [2.954078, 3.752182, 7.0], [4.726524, 4.093289, 8.555742], [2.954078, 3.752182, 10.111484], [0.590816, 1.705537, 7.0], [2.363262, 2.046644, 8.555742], [0.590816, 1.705537, 10.111484], [2.363263, 6.822149, 7.0], [0.0, 0.0, 8.555742], [2.363263, 6.822149, 10.111484], [1e-06, 4.775504, 7.0], [1.772447, 5.116611, 8.555742], [1e-06, 4.775504, 10.111484], [5.908155, 2.72886, 7.0], [-0.590815, 3.069967, 8.555742], [5.908155, 2.72886, 10.111484], [-2.954076, 5.798826, 7.0], [-1.18163, 6.139933, 8.555742], [-2.954076, 5.798826, 10.111484], [-1.757853, 3.751628, 15.666736], [0.310001, 2.557751, 14.035484], [2.377855, 3.751628, 15.666736], [4.445709, 2.557751, 14.035484], [0.31, 0.17, 15.666736], [-1.757853, 6.139379, 14.035484], [4.445708, 0.17, 15.666736], [2.377855, 6.139379, 14.035484]]}, "relaxed": {"symbols": ["S", "Mo", "S", "S", "Mo", "S", "S", "Mo", "S", "S", "Mo", "S", "S", "Mo", "S", "S", "Mo", "S", "S", "Mo", "S", "Sb", "Sb", "Sb", "Sb", "Sb", "Sb", "Sb", "Sb"], "cell": [[8.271416, 0.0, 0.0], [-4.135707, 7.163256, 0.0], [0.0, 0.0, 22.342261]], "positions": [[3.544507, 0.682295, 7.002763], [5.317115, 1.024496, 8.57257], [3.544868, 0.681947, 10.150914], [2.954197, 3.752017, 7.003016], [4.726281, 4.092706, 8.574841], [2.952832, 3.753055, 10.151177], [0.591399, 1.705214, 7.000581], [2.363564, 2.046214, 8.574426], [0.591965, 1.700129, 10.140922], [2.362888, 6.822473, 7.0], [-0.000255, -0.000715, 8.568773], [2.363522, 6.827126, 10.137912], [-5.7e-05, 4.775763, 7.002202], [1.771825, 5.117471, 8.574406], [0.000326, 4.775848, 10.153277], [5.908201, 2.729086, 7.002201], [-0.589343, 3.069916, 8.573967], [5.912091, 2.729068, 10.148031], [-2.954113, 5.798019, 7.001543], [-1.18222, 6.139356, 8.575897], [-2.958517, 5.798042, 10.145483], [-1.759511, 3.752674, 15.339185], [0.308502, 2.562817, 13.731187], [2.378114, 3.749934, 15.342261], [4.44364, 2.557827, 13.727011], [0.310903, 0.170298, 15.337214], [-1.753684, 6.140194, 13.727973], [4.446335, 0.170942, 15.339717], [2.377432, 6.133619, 13.733393]]}}, "run_times": ["r²SCAN+rVV10 relaxation of a free sheet in VASP, on 10×10 k-points (3 atoms): 214 s on 16 vCPUs (AMD EPYC).", "r²SCAN and HSE06 bands of a free sheet in VASP, on 18×18 k-points (3 atoms): 207 s on 16 vCPUs (AMD EPYC).", "r²SCAN bands of a free sheet with spin–orbit coupling in VASP, on 36×36 k-points (3 atoms): 238 s on 16 vCPUs (AMD EPYC).", "r²SCAN+rVV10 relaxation of a free sheet in VASP, on 8×8 k-points (2 atoms): 122 s on 16 vCPUs (AMD EPYC).", "r²SCAN and HSE06 bands of a free sheet in VASP, on 12×12 k-points (2 atoms): 105 s on 16 vCPUs (AMD EPYC).", "r²SCAN bands of a free sheet with spin–orbit coupling in VASP, on 24×24 k-points (2 atoms): 168 s on 16 vCPUs (AMD EPYC).", "r²SCAN+rVV10 search for the stack's spacing in VASP, on 3×3 k-points (29 atoms): 1,558 s on 16 vCPUs (Intel Xeon).", "r²SCAN+rVV10 relaxation of the stack in VASP, on 3×3 k-points (29 atoms): 953 s on 16 vCPUs (Intel Xeon).", "r²SCAN+rVV10 energy and dipole of the stack in VASP, on 3×3 k-points (29 atoms): 409 s on 16 vCPUs (AMD EPYC).", "r²SCAN+rVV10 energy and dipole of the stack's lower sheet in VASP, on 3×3 k-points (21 atoms): 567 s on 16 vCPUs (AMD EPYC).", "r²SCAN+rVV10 energy and dipole of the stack's upper sheet in VASP, on 3×3 k-points (8 atoms): 226 s on 16 vCPUs (AMD EPYC)."]}